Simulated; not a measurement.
{"formula": "MgPt4In3", "space_group": "I4/mmm", "property": "Bader charges", "method": {"name": "r²SCAN, with Bader's analysis of the density", "program": "our DFT code", "known_error": "In our tests on over 100 crystals, our DFT code's and VASP's mean charges of an element differed by 0.01 e in the median, and by about 0.3 e at most, in perchlorates, where our DFT code's match a calculation with all the electrons."}, "notes": ["A Bader charge is not an oxidation state: in a salt it's usually smaller, and in an alloy it also counts how the atoms share the space.", "Our own script averages the atoms' charges, and gives any maximum of the density on a bond between two like atoms of a non-metal or metalloid to those atoms.", "Electrons between the atoms, as in an electride, count as an atom's unless the density has a maximum there.", "The values leave out spin–orbit coupling."], "values": {"mean_charges_e": {"Mg": 1.64, "Pt": -1.05, "In": 0.86}, "mean_basin_volumes_Å3": {"Mg": 5.4, "Pt": 22.0, "In": 14.8}}, "structure": {"cell": {"a": 4.832, "c": 11.798}, "sites": [["Mg", "2a", 0, 0, 0], ["Pt", "8g", 0, 0.5, 0.1246], ["In", "2b", 0, 0, 0.5], ["In", "4e", 0, 0, 0.2463]], "relaxed_in": "r²SCAN", "starting_structure": "a calculated one from the Alexandria database"}, "ground_state": {"method": "r²SCAN", "program": "our DFT code", "energy_above_hull_meV_per_atom": 90, "magnetic_order": "none"}, "run_times": {"this_property": ["Our DFT code, r²SCAN single point with Bader charges (8 atoms, 600 k-points): 35 s on 4 vCPUs (Intel Xeon)."]}}